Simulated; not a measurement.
{"material": "amorphous Zr₀.₈Ge₀.₂O₂ on 4H-SiC", "family": "amorphous insulators on GaN and silicon carbide", "design": {"channel": "4H-SiC", "host": "Zr", "guest": "Ge", "share": 0.2, "nitrogen": 0}, "what": "one cell of amorphous Zr₀.₈Ge₀.₂O₂", "formula": "Zr28Ge7O70", "method": "Quenched from the melt with the learned potential PET-MAD, which also gave the vibrations, and relaxed with its cell in r²SCAN (our DFT code). The gap with vibrations is from one snapshot, so its difference from the gap at rest is noisy. A gap is at Γ. It passes over one filled level for every 20 anions, and up to as many empty ones that are spread over fewer than ten atoms. The optical permittivity is from r²SCAN in VASP.", "check_against_measurements": {"summary": "Barriers for holes were compared with 18 photoemission values from three groups, mostly of simple oxides on GaN. A change of insulator within one group's values was 0.63 eV off, against 1.03 eV for predicting no change, but among the metal oxides alone it was hardly better than predicting no change. Barriers for electrons failed the same check (1.6 eV off, no better than no change), and oxynitrides, the interface's own dipole and the other properties are unchecked.", "properties": {"barrier for holes": {"bar": "missed, with an error in a change of 0.63 eV, where 0.5 was allowed and predicting no change gives 1.03", "least_change_taken_as_resolved": "0.65 eV"}}, "failed": {"barrier for electrons": "an error in a change of 1.63 eV, against a bar of 0.50 and 1.60 for predicting no change"}}, "known_limit": "Against 12 measured cases on GaN and SiC, ten of this method's conduction edges were within about 0.8 eV, as often high as low. MgO's was about 3 eV too low, and that of an oxide of Al and Ti 1.5 eV too high. So a change in the barrier for electrons between insulators was no better than predicting none.", "caveats": ["By our own rule, a cell is partly crystallised if its cations' strongest Bragg peak is over half a perfect crystal's. Glassy ones have 0.15 to 0.4 of it, and some lie between.", "The hybrid's gaps of these glasses can miss those of real films by about 2 eV either way. Silica's is 9.9 eV against a measured 8.9 (Afanas'ev and Stesmans, 2000), and MgO's barriers on GaN are 2.3 eV for holes and 0.1 for electrons, against a measured 1.2 and 2.8 (Supardan and colleagues, 2019)."], "quench_ps": 13.8, "partly_crystallised": false, "density_g_cm3": 4.864, "optical_permittivity_zz": 4.007, "gap_ev": {"r2scan": 4.249, "hse06": 5.342, "dielectric_dependent_pbe0": 6.105, "dielectric_dependent_pbe0_with_vibrations": 5.73}, "cations": {"Ge": {"anions_around": 4.286, "median_bond_angstrom": 1.767}, "Zr": {"anions_around": 6.286, "median_bond_angstrom": 2.13}}, "largest_force_left_ev_angstrom": 0.049, "structure_from_learned_potential": {"lattice_angstrom": [[11.255, 0.0, 0.0], [0.0, 11.255, 0.0], [0.0, 0.0, 11.255]], "sites_fractional": [["Zr", 0.9093, 0.5422, 0.2379], ["O", 0.3344, 0.6649, 0.8896], ["Zr", 0.3189, 0.7159, 0.5072], ["Zr", 0.4804, 0.7234, 0.7841], ["Ge", 0.1363, 0.368, 0.6018], ["O", 0.8979, 0.9512, 0.2201], ["O", 0.6618, 0.5364, 0.4895], ["Zr", 0.9591, 0.8492, 0.0746], ["Zr", 0.4691, 0.9068, 0.1868], ["O", 0.3493, 0.6516, 0.666], ["Zr", 0.2387, 0.9564, 0.0055], ["O", 0.0332, 0.698, 0.7712], ["O", 0.8607, 0.2997, 0.8331], ["O", 0.0837, 0.1182, 0.4224], ["O", 0.619, 0.9229, 0.3024], ["O", 0.2814, 0.1546, 0.3194], ["O", 0.3582, 0.8855, 0.5632], ["Zr", 0.4381, 0.4772, 0.6317], ["O", 0.099, 0.9626, 0.0973], ["O", 0.6683, 0.9811, 0.8156], ["O", 0.1251, 0.9134, 0.3538], ["Zr", 0.1381, 0.3838, 0.0214], ["O", 0.38, 0.9075, 0.3369], ["Ge", 0.6344, 0.1456, 0.09], ["Ge", 0.9697, 0.5929, 0.6759], ["O", 0.7776, 0.7932, 0.1094], ["Zr", 0.3217, 0.2556, 0.8132], ["O", 0.1246, 0.8505, 0.603], ["O", 0.3401, 0.8234, 0.0764], ["O", 0.6681, 0.0156, 0.5706], ["O", 0.7078, 0.7798, 0.4585], ["O", 0.9169, 0.6599, 0.545], ["O", 0.1014, 0.0323, 0.7724], ["O", 0.8352, 0.4236, 0.3416], ["Ge", 0.9963, 0.0145, 0.333], ["O", 0.5322, 0.7309, 0.1725], ["O", 0.9618, 0.1183, 0.9692], ["Zr", 0.7772, 0.824, 0.297], ["Ge", 0.6964, 0.3998, 0.4111], ["O", 0.5873, 0.8023, 0.6485], ["O", 0.1676, 0.6678, 0.4194], ["O", 0.4689, 0.0715, 0.4658], ["Zr", 0.5402, 0.3862, 0.9593], ["Zr", 0.5189, 0.0421, 0.8685], ["O", 0.153, 0.3759, 0.4471], ["Zr", 0.998, 0.8835, 0.7587], ["O", 0.5557, 0.7022, 0.9452], ["O", 0.5179, 0.5116, 0.0888], ["Zr", 0.1294, 0.2564, 0.308], ["O", 0.5732, 0.5838, 0.7025], ["O", 0.8847, 0.0396, 0.7125], ["O", 0.1793, 0.8471, 0.8626], ["O", 0.5357, 0.223, 0.1789], ["Zr", 0.2347, 0.5131, 0.3281], ["Zr", 0.9847, 0.1759, 0.7939], ["O", 0.8361, 0.5498, 0.7414], ["O", 0.2977, 0.3665, 0.2577], ["O", 0.3595, 0.0477, 0.1132], ["O", 0.0736, 0.7157, 0.0559], ["O", 0.1668, 0.2398, 0.1259], ["Zr", 0.1499, 0.6571, 0.9124], ["O", 0.9801, 0.1631, 0.2402], ["O", 0.3577, 0.6095, 0.2438], ["O", 0.6879, 0.4832, 0.9392], ["Zr", 0.6811, 0.6436, 0.0699], ["Zr", 0.7127, 0.6723, 0.6045], ["O", 0.5768, 0.4212, 0.3137], ["O", 0.7032, 0.2642, 0.4837], ["O", 0.4916, 0.3374, 0.5524], ["O", 0.9187, 0.8741, 0.9112], ["O", 0.0382, 0.2634, 0.6475], ["Zr", 0.546, 0.8962, 0.4759], ["O", 0.7101, 0.6261, 0.2553], ["Zr", 0.0294, 0.7845, 0.456], ["Ge", 0.923, 0.1933, 0.0948], ["O", 0.9365, 0.7103, 0.3015], ["Zr", 0.2634, 0.9572, 0.715], ["O", 0.2392, 0.5311, 0.0356], ["Zr", 0.359, 0.2241, 0.1632], ["O", 0.8498, 0.5625, 0.0716], ["O", 0.3147, 0.0783, 0.871], ["O", 0.0762, 0.4639, 0.2371], ["Zr", 0.5636, 0.1798, 0.5627], ["O", 0.0951, 0.5123, 0.6411], ["O", 0.4893, 0.1602, 0.7362], ["Zr", 0.5336, 0.5918, 0.3181], ["O", 0.9058, 0.9209, 0.4323], ["O", 0.2783, 0.3654, 0.6686], ["O", 0.5817, 0.0025, 0.0544], ["O", 0.7738, 0.1792, 0.1378], ["O", 0.3654, 0.5328, 0.4653], ["O", 0.4246, 0.8992, 0.8041], ["O", 0.4854, 0.7235, 0.4376], ["Ge", 0.7518, 0.9579, 0.6881], ["O", 0.0428, 0.5027, 0.9064], ["O", 0.2651, 0.0945, 0.6068], ["Zr", 0.2694, 0.0251, 0.439], ["O", 0.5999, 0.2118, 0.9493], ["O", 0.8249, 0.8202, 0.6827], ["O", 0.4517, 0.3994, 0.808], ["Zr", 0.3942, 0.6462, 0.0613], ["O", 0.3628, 0.3013, 0.992], ["O", 0.9514, 0.3462, 0.061], ["Zr", 0.8651, 0.452, 0.9082], ["O", 0.1515, 0.28, 0.8698]]}, "structure_after_r2scan": {"lattice_angstrom": [[11.037, -0.15, -0.157], [-0.15, 11.313, -0.0], [-0.157, -0.0, 11.44]], "sites_fractional": [["Zr", 0.9102, 0.5413, 0.2391], ["O", 0.3468, 0.6672, 0.9075], ["Zr", 0.3067, 0.7137, 0.5326], ["Zr", 0.489, 0.7273, 0.7942], ["Ge", 0.1262, 0.3578, 0.602], ["O", 0.9033, 0.9488, 0.2175], ["O", 0.6708, 0.5335, 0.4882], ["Zr", 0.9601, 0.8569, 0.0659], ["Zr", 0.4778, 0.916, 0.1881], ["O", 0.3457, 0.651, 0.6877], ["Zr", 0.2461, 0.9565, 0.0035], ["O", 0.039, 0.694, 0.7691], ["O", 0.8585, 0.2975, 0.8294], ["O", 0.0769, 0.1191, 0.4211], ["O", 0.627, 0.9304, 0.3059], ["O", 0.2746, 0.1515, 0.3132], ["O", 0.3599, 0.8895, 0.5602], ["Zr", 0.4326, 0.4734, 0.6438], ["O", 0.1041, 0.9719, 0.0878], ["O", 0.6715, 0.9712, 0.8193], ["O", 0.126, 0.9125, 0.3607], ["Zr", 0.1465, 0.3799, 0.0061], ["O", 0.3898, 0.9155, 0.3345], ["Ge", 0.6336, 0.1627, 0.0775], ["Ge", 0.9717, 0.5864, 0.6774], ["O", 0.7846, 0.7917, 0.1098], ["Zr", 0.3184, 0.2492, 0.8111], ["O", 0.1318, 0.8396, 0.6059], ["O", 0.3465, 0.8284, 0.0808], ["O", 0.6631, 0.0152, 0.5709], ["O", 0.6909, 0.7609, 0.4428], ["O", 0.9168, 0.6513, 0.5466], ["O", 0.1008, 0.0304, 0.7681], ["O", 0.828, 0.4193, 0.3319], ["Ge", 0.9959, 0.0101, 0.335], ["O", 0.5392, 0.7376, 0.1803], ["O", 0.9448, 0.1105, 0.9667], ["Zr", 0.778, 0.8203, 0.2909], ["Ge", 0.6909, 0.3999, 0.4042], ["O", 0.6047, 0.811, 0.6521], ["O", 0.1652, 0.668, 0.4221], ["O", 0.4658, 0.0801, 0.4628], ["Zr", 0.5327, 0.3845, 0.9703], ["Zr", 0.5259, 0.0438, 0.8629], ["O", 0.147, 0.3671, 0.452], ["Zr", 0.9969, 0.8788, 0.7564], ["O", 0.589, 0.7177, 0.9381], ["O", 0.5188, 0.5255, 0.0797], ["Zr", 0.1245, 0.2583, 0.3078], ["O", 0.5739, 0.5901, 0.6999], ["O", 0.8755, 0.0278, 0.7135], ["O", 0.185, 0.8483, 0.8605], ["O", 0.5341, 0.2645, 0.1381], ["Zr", 0.2382, 0.5102, 0.3424], ["Zr", 0.9736, 0.1666, 0.7909], ["O", 0.8352, 0.5453, 0.7412], ["O", 0.2983, 0.3643, 0.2707], ["O", 0.3648, 0.0562, 0.1177], ["O", 0.0771, 0.7261, 0.0493], ["O", 0.1656, 0.2481, 0.1257], ["Zr", 0.1554, 0.6608, 0.914], ["O", 0.9801, 0.1632, 0.2316], ["O", 0.3675, 0.6045, 0.2603], ["O", 0.6865, 0.4755, 0.9418], ["Zr", 0.6857, 0.638, 0.0654], ["Zr", 0.7152, 0.6677, 0.6026], ["O", 0.5633, 0.4375, 0.3174], ["O", 0.6969, 0.2631, 0.4701], ["O", 0.5009, 0.3425, 0.5681], ["O", 0.9155, 0.8648, 0.9029], ["O", 0.0223, 0.2546, 0.6447], ["Zr", 0.5416, 0.8978, 0.4698], ["O", 0.7207, 0.6257, 0.2512], ["Zr", 0.0263, 0.7784, 0.4559], ["Ge", 0.9246, 0.1948, 0.0884], ["O", 0.9392, 0.7083, 0.3059], ["Zr", 0.2645, 0.9558, 0.7116], ["O", 0.2348, 0.536, 0.0465], ["Zr", 0.3502, 0.2303, 0.1642], ["O", 0.8569, 0.5602, 0.0703], ["O", 0.3211, 0.0752, 0.8727], ["O", 0.074, 0.4623, 0.2543], ["Zr", 0.5665, 0.1815, 0.5639], ["O", 0.0932, 0.503, 0.6412], ["O", 0.4889, 0.1532, 0.7308], ["Zr", 0.5537, 0.6127, 0.3346], ["O", 0.9006, 0.9128, 0.4273], ["O", 0.272, 0.3525, 0.669], ["O", 0.5852, 0.0155, 0.0572], ["O", 0.7728, 0.2008, 0.1335], ["O", 0.3454, 0.5306, 0.4925], ["O", 0.4267, 0.897, 0.7993], ["O", 0.4693, 0.724, 0.4539], ["Ge", 0.7365, 0.9376, 0.6864], ["O", 0.049, 0.5016, 0.8991], ["O", 0.2625, 0.0921, 0.604], ["Zr", 0.2729, 0.0278, 0.4379], ["O", 0.6001, 0.2137, 0.9329], ["O", 0.8317, 0.8134, 0.67], ["O", 0.4477, 0.3928, 0.8133], ["Zr", 0.3886, 0.6481, 0.0842], ["O", 0.3438, 0.3102, 0.9905], ["O", 0.9604, 0.3448, 0.0494], ["Zr", 0.8652, 0.448, 0.9056], ["O", 0.1452, 0.2701, 0.8616]]}, "run_times": ["r²SCAN and HSE06 on the channel's crystal in our DFT code (8 atoms): 8 s on 16 vCPUs (Intel Xeon).", "melt, quench and vibrations of the glass with PET-MAD, 6 runs (105 atoms): 1,757 to 3,074 s each on 4 vCPUs (AMD EPYC).", "r²SCAN relaxation of the glass in our DFT code, 6 runs (105 atoms): 167 to 438 s each on 16 vCPUs (AMD EPYC, Intel Xeon).", "levels of the glass in our DFT code, once with HSE06 and twice with dielectric-dependent PBE0, 6 runs (105 atoms): 314 to 462 s each on 16 vCPUs (AMD EPYC, Intel Xeon).", "melt and quench of the insulator on the channel with PET-MAD, 10 runs (270 atoms): 740 to 2,400 s each on 16 vCPUs (AMD EPYC, Intel Xeon).", "r²SCAN relaxation of the stack in our DFT code, 10 runs (366 atoms): 215 to 810 s each on 16 vCPUs (AMD EPYC, Intel Xeon)."]}